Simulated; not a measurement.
{"formula": "YInO3", "space_group": "P6_3cm", "property": "the electronic and static permittivities, Born charges and optical vibrations at Γ", "method": {"name": "the dielectric response, starting from the crystal as relaxed in PBE0", "program": "our DFT code", "run_in": "PBE0", "as_run": ["Our DFT code calculated the response to a field and the vibrations at Γ by perturbation theory in PBE0, for the relaxed crystal. The force constants come from a coarser k-mesh than usual, and are corrected by the change that r²SCAN shows between the two."], "by_quantity": ["birefringence: PBE0, of the electrons alone, at long wavelengths; in size", "refractive index: PBE0, of the electrons alone, at long wavelengths"], "in_general": "Perturbation theory gives the electronic permittivity and, except in most magnets, the Born charges. Where it can't take the ground state's functional, another stands in. Harmonic vibrations give the ions' part. Against measurements, r²SCAN's electronic permittivity was typically 5% off (HSE06's 2%), at worst 31% high or 66% low, and the top frequency 3%. Across 120 crystals, r²SCAN's static permittivity was typically 4% off below 20, and 21% above. Our DFT code gives the electrons' response and force constants. A repeat uses VASP. Our own scripts take slopes where runs give only forces or Berry phases, impose symmetry and sum rules, find the modes, and apply Gonze and Lee's formulas."}, "notes": ["Our DFT code calculated the response to a field and the vibrations at Γ by perturbation theory in PBE0, for the relaxed crystal. The force constants come from a coarser k-mesh than usual, and are corrected by the change that r²SCAN shows between the two."], "values": {"electronic_permittivity": 3.77, "static_permittivity": 12.5, "refractive_index": 1.941, "birefringence": 0.026, "lowest_optical_vibration_at_Γ_in_cm⁻¹": 77, "highest_vibration_at_Γ_without_the_longitudinal_shift_in_cm⁻¹": 649, "highest_vibration_at_Γ_with_the_longitudinal_shift_in_cm⁻¹": 661}, "structure": {"cell": {"a": 6.276, "c": 12.247}, "sites": [["Y", "2a", 0, 0, 0], ["Y", "4b", "1/3", "2/3", 0.0349], ["In", "6c", 0.3334, 0, 0.2698], ["O", "2a", 0, 0, 0.3014], ["O", "4b", "1/3", "2/3", 0.2427], ["O", "6c", 0.3067, 0, 0.0988], ["O", "6c", 0.3613, 0, 0.4392]], "relaxed_in": "PBE0", "starting_structure": "a measured one from the Crystallography Open Database"}, "notes_on_the_results": {"notes": ["Electronic permittivity ε∞, with the ions held: 3.74 in the plane of a and b and 3.84 along c, with a mean of 3.77. Well below the gap and above the vibrations, the mean gives a refractive index of 1.941, and the birefringence is 0.026, with the higher index for a field along c.", "Born charges in e, as means over directions, with their range over an element's sites: Y +3.71 to +3.72, In +3.11, O −2.34 to −2.17.", "Static permittivity, with the ions free and the cell held: 12.5 in the plane of a and b and 12.7 along c, with a mean of 12.5. Of the 8.78 that the ions add to the mean, 4.96 comes from the vibration at 286 cm⁻¹ (kinetic energy 81% O and 15% Y) and 0.79 from that at 332 cm⁻¹ (55% O and 38% In). The lowest vibration that adds 0.1 or more is at 154 cm⁻¹ (93% Y), and adds 0.28. The polar vibrations' mean frequency, weighted by what each adds and taken over inverse squares, is 275 cm⁻¹.", "Optical vibrations at Γ, without the longitudinal shift, run from 77 to 649 cm⁻¹, and number 87. The lowest one's kinetic energy is 66% In, 22% Y and 11% O, and the highest one's 90% O. With the field that a long polar wave brings, the highest frequency in any direction is 661 cm⁻¹, and that vibration's kinetic energy is 86% O."]}, "run_times": {"this_calculation": ["Our DFT code, PBE0 DFPT Γ-point phonons with their ground state (30 atoms, 18 k-points): 22 min on 32 vCPUs (AMD EPYC).", "Our DFT code, r²SCAN DFPT Γ-point phonons with their ground state, 2 runs (30 atoms): 47 s (18 k-points) and 95 s (75 k-points) on 16 vCPUs (AMD EPYC).", "Our DFT code, PBE0 single point (30 atoms, 18 k-points): 24 s on 16 vCPUs (AMD EPYC).", "Our DFT code, PBE0 DFPT permittivity and Born charges with their ground state (30 atoms, 18 k-points): 4.2 min on 32 vCPUs (Intel Xeon).", "Together these used 15 vCPU-hours."]}}